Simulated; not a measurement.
{"series": "Sn adatoms on θ-TaN(0001), with different endings", "what_changes": "the surface's ending", "about": "These values are gathered from the members' own records, and the series may have further members that aren't given here. A pair of members is compared in the methods that have both. The methods disagree on it if two put it in opposite orders, each by more than any stated margin, and it's otherwise too close to tell if one is within that margin. Signs are counted likewise. A percentage is null where the mean size is within the margin. Agreement between methods doesn't show that they're right.", "quantities": [{"quantity": "barrier for hopping, in the easiest direction, in eV", "methods_and_checks": ["Plane-wave PAW in the DFT code. Sites and paths were searched on a learned potential that was corrected to each member's first method, and were converged in every semilocal one, while any hybrid's values are single points. A barrier for hopping is the highest saddle on the lowest route that was found from the adatom's lowest site to a copy of it, less that site's energy. On flat faces, mostly of metals, r²SCAN+rVV10's barriers have a median error of 26% against 87 measurements, which misses our mark of 20%. Only 9 of them weren't on metals."], "members": [{"member": "bare θ-TaN(0001), ending in Ta", "note": "Its own record lists a doubt.", "rev-vdW-DF2": 0.18, "r²SCAN+rVV10": 0.187, "RPBE": 0.154}, {"member": "θ-TaN(0001), with a full layer of NH in the places of the next N", "note": "Its own record lists a doubt. The search's lowest site opens no bond of the surface's caps. A separate start, with the atom inside one of the surface's bonds to H, ended with one N–H bond open, 0.72 eV higher in rev-vdW-DF2. That is only a local minimum, and other such structures, which can be far lower, weren't sought.", "rev-vdW-DF2": 0.381, "r²SCAN+rVV10": 0.507, "RPBE": 0.383}], "agreement": {"margin": 0.02, "all methods": {"on_each_member's_sign": {"agree": 2, "disagree": 0}, "on_each_pair's_order": {"agree": 1, "disagree": 0}}, "r²SCAN+rVV10 against rev-vdW-DF2": {"on_each_member's_sign": {"agree": 2, "disagree": 0}, "on_each_pair's_order": {"agree": 1, "disagree": 0}, "mean_difference": 0.0665, "mean_absolute_difference_as_percent_of_the_mean_size": 23.7, "mean_absolute_difference_in_changes_between_members_as_percent_of_their_mean_size": 59.2}, "RPBE against rev-vdW-DF2": {"on_each_member's_sign": {"agree": 2, "disagree": 0}, "on_each_pair's_order": {"agree": 1, "disagree": 0}, "mean_difference": -0.012, "mean_absolute_difference_as_percent_of_the_mean_size": 5.0, "mean_absolute_difference_in_changes_between_members_as_percent_of_their_mean_size": 13.9}}}, {"quantity": "adsorption energy, in eV", "methods_and_checks": ["Plane-wave PAW in the DFT code. Sites and paths were searched on a learned potential that was corrected to each member's first method, and were converged in every semilocal one, while any hybrid's values are single points. An adsorption energy is from the clean slab and the free atom, and is negative where the atom binds. Against 26 measured adsorption energies of metal atoms, nearly all on metals, r²SCAN+rVV10's median error is 26% (0.53 eV; always guessing the measured median gives 15%), and it binds too strongly in 21. That misses our mark of 10%."], "members": [{"member": "bare θ-TaN(0001), ending in Ta", "note": "Its own record lists a doubt.", "rev-vdW-DF2": -4.514, "r²SCAN+rVV10": -4.743, "RPBE": -3.969}, {"member": "θ-TaN(0001), with a full layer of NH in the places of the next N", "note": "Its own record lists a doubt. The search's lowest site opens no bond of the surface's caps. A separate start, with the atom inside one of the surface's bonds to H, ended with one N–H bond open, 0.72 eV higher in rev-vdW-DF2. That is only a local minimum, and other such structures, which can be far lower, weren't sought.", "rev-vdW-DF2": -2.625, "r²SCAN+rVV10": -2.838, "RPBE": -1.819}], "agreement": {"margin": 0.02, "all methods": {"on_each_member's_sign": {"agree": 2, "disagree": 0}, "on_each_pair's_order": {"agree": 1, "disagree": 0}}, "r²SCAN+rVV10 against rev-vdW-DF2": {"on_each_member's_sign": {"agree": 2, "disagree": 0}, "on_each_pair's_order": {"agree": 1, "disagree": 0}, "mean_difference": -0.221, "mean_absolute_difference_as_percent_of_the_mean_size": 6.2, "mean_absolute_difference_in_changes_between_members_as_percent_of_their_mean_size": 0.8}, "RPBE against rev-vdW-DF2": {"on_each_member's_sign": {"agree": 2, "disagree": 0}, "on_each_pair's_order": {"agree": 1, "disagree": 0}, "mean_difference": 0.676, "mean_absolute_difference_as_percent_of_the_mean_size": 18.9, "mean_absolute_difference_in_changes_between_members_as_percent_of_their_mean_size": 13.8}}}]}